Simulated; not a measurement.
{"formula": "SnNbS2", "space_group": "P6_3/mmc", "property": "surface energy and work function", "of": {"face": "(1 0 -1 1)", "terminations": ["Sn, with S at 0.46 Å beneath it as cut", "S, with S at 0.51 Å and Nb at 0.73 Å beneath it as cut"]}, "method": {"name": "r²SCAN on a slab", "program": "dft", "known_error": "In our r²SCAN tests, work functions were 0.2 eV too low on average and up to 0.7 (37 faces of 16 crystals), and five elements' mean surface energies within 21% of measurement; compounds' are untested."}, "notes": ["The surface stress is rough: in our test on one face of a metal, it went from 0.8 to 1.9 N/m with the mesh and the thickness.", "The cut breaks 6.8 Nb–Nb (3.34 Å), 6.8 Nb–S (2.48 Å) and 1.7 Sn–S (2.81 Å) bonds per nm², besides 6.8 Sn–Sn (3.34 Å) contacts, for the two new faces together.", "The slab's two sides differ, so its energy and stress are their means, and any pair of numbers is in the order of the terminations.", "The slab is bare and stoichiometric. A learned potential (PET-OMat) chose its cut and starting positions, from which r²SCAN relaxed it, with its middle held. A reconstruction may have been missed, and no other thickness was tried.", "The values leave out spin–orbit coupling."], "caution": "Some of these results are doubtful; see the notes after them.", "values": {"mean_surface_energy_J_per_m2": 1.05, "work_function_eV": [4.28, 4.65], "mean_tensile_surface_stress_averaged_over_directions_N_per_m": 0.0, "outer_atoms_move_out_from_slab_middle_A": [{"Sn": -0.41}, {"S": -0.05}]}, "structure": {"cell": {"a": 3.345, "c": 17.426}, "sites": [["Sn", "2a", 0, 0, 0], ["Nb", "2c", "1/3", "2/3", 0.25], ["S", "4e", 0, 0, 0.161]], "relaxed_in": "r²SCAN", "starting_structure": "a measured one from the Crystallography Open Database", "slab": {"atoms": 32, "thickness_A": 11.4, "surface_cell": {"a": 3.35, "b": 17.74, "gamma": 84.6}}}, "ground_state": {"method": "r²SCAN", "program": "dft", "energy_above_hull_meV_per_atom": 0, "magnetic_order": "none"}, "notes_on_the_results": {"notes": ["The final run, on a finer mesh than the relaxation's, leaves forces of up to 0.09 eV/Å, so the moves are rough.", "Another cut of this face gives 0.91 J/m², as the mean of its two sides.", "Another cut of this face gives 1.05 J/m²."]}, "run_times": {"this_property": ["The learned potential PET-OMat, first guess at the structure, which DFT may not use (8 atoms): 10 s on 4 vCPUs (Intel Xeon).", "The learned potential PET-OMat, screening and relaxations of candidate slabs, 3 runs (at most 112 atoms): from 53 s (1 face) to 4.3 min (13 faces) on 16 vCPUs (AMD EPYC), summing to 6.7 min.", "r²SCAN relaxation in a fixed cell (8 atoms, 121 k-points, cell with vacuum, 4 steps): 21 s on 4 vCPUs (AMD EPYC).", "r²SCAN relaxation in a fixed cell, 4 runs (cell with vacuum): from 35 s (32 atoms, 33 k-points, 6 steps) to 7.0 min (64 atoms, 18 k-points, 14 steps) on 16 vCPUs (AMD EPYC), summing to 12 min.", "r²SCAN single point, 4 runs (8 atoms): from 18 s (289 k-points, cell with vacuum) to 2.0 min (1,564 k-points) on 4 vCPUs (AMD EPYC), summing to 4.0 min.", "r²SCAN single point, 6 runs: from 46 s (16 atoms, 828 k-points) to 3.7 min (64 atoms, 36 k-points, cell with vacuum) on 16 vCPUs (AMD EPYC), summing to 9.7 min.", "Together these used 7.9 vCPU-hours.", "These runs were for 5 cuts of its faces together."]}}